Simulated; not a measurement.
{"formula": "CaAu2Ga2", "space_group": "I4/mmm", "property": "plasma frequency and Fermi velocity", "method": {"name": "r²SCAN", "program": "The DFT code and BoltzTraP2 26.3.1", "known_error": "In our tests on 28 metals, its plasma frequencies missed the measured ones by 13% in the median and were mostly too high, most of all in the magnets Fe and FeSn, at 1.7 and 2.6 times the measured."}, "notes": ["BoltzTraP2 interpolated the bands from 525 irreducible k-points. The sums over the Fermi surface are at 300 K, without spin–orbit coupling. The plasma frequency is Drude's, unscreened. All electrons are taken to have one mean free path λ, which isn't calculated. Correlations that make electrons heavier are left out."], "caution": "The crystal's structure or ground state is in some doubt; see the notes after the results.", "values": {"plasma_frequency_eV": 6.37, "rms_fermi_velocity_1e5_m_per_s": 8.35, "resistivity_times_mean_free_path_1e-16_ohm_m2": 10.7, "lowest_plasma_frequency_eV": 5.43, "highest_plasma_frequency_eV": 6.79, "resistivity_times_mean_free_path_along_best_axis_1e-16_ohm_m2": 9.43, "resistivity_times_mean_free_path_along_worst_axis_1e-16_ohm_m2": 14.5}, "structure": {"cell": {"a": 4.209, "c": 11.562}, "sites": [["Ca", "2a", 0, 0, 0], ["Au", "4e", 0, 0, 0.3818], ["Ga", "4d", 0, 0.5, 0.25]], "relaxed_in": "r²SCAN", "starting_structure": "a calculated one from the Open Quantum Materials Database"}, "ground_state": {"method": "r²SCAN", "program": "dft", "energy_above_hull_meV_per_atom": 28, "magnetic_order": "none"}, "notes_on_the_results": {"notes": ["The plasma frequency is 6.79 eV in the ab plane and 5.43 along c, with a root mean square of 6.37. On their own k-mesh, these sums have 0.46 states per eV and atom at the Fermi level.", "The resistivity times λ is 9.43 × 10⁻¹⁶ Ω m² in the ab plane and 14.5 along c, with a harmonic mean of 10.7.", "The remaining notes are on the crystal's structure and ground state.", "The crystal lies 28 meV per atom above another structure of this formula, one built by analogy with a form of SrAu₂Ga₂, in space group P4/nmm."]}, "run_times": {"this_property": ["r²SCAN single point with band energies, 4 runs (5 atoms, 512 k-points): from 12 s (bands at 87 k-points) to 24 s (bands at 320 k-points) on 4 vCPUs (AMD EPYC), summing to 75 s.", "r²SCAN single point with band energies (5 atoms, 512 k-points, bands at 525 k-points): 8 s on 16 vCPUs (AMD EPYC).", "BoltzTraP2, band interpolation and Boltzmann transport, 3 runs (5 atoms): from 8 s (4 bands, 87 irreducible k-points) to 9 s (5 bands, 187 irreducible k-points) on 4 vCPUs (AMD EPYC), summing to 25 s.", "Together these used 8.8 vCPU-minutes."]}}